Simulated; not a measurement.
{"formula": "MgAl2H8", "space_group": "P-3m1", "property": "dielectric response", "method": {"name": "r²SCAN perturbation theory for the field, and r²SCAN+rVV10 finite displacements for the vibrations, at 0 K", "program": "dft", "known_error": "In our tests against measurements, in r²SCAN, electronic permittivities of main-group and closed-shell compounds were typically 4% too high (65 crystals)."}, "notes": ["The indices and the reflectance, at normal incidence, hold well below the gap and above the vibrations, and the polarisability is by Clausius and Mossotti's relation. A single permittivity is a mean over directions, and the single index and the reflectance follow from the mean electronic permittivity. The principal indices are listed lowest first, and the birefringence is their spread.", "Tensors have x along a and y in the plane of a and b, and a Born tensor is that of the atom at its site's listed position, with a row for each direction of the field. An element's sites are numbered in the structure's order.", "The listed frequencies are harmonic, at Γ and transverse, with each degenerate set given once, and a negative one is imaginary. Stability away from Γ wasn't calculated.", "The remaining notes are on the crystal's structure and ground state.", "The gap in r²SCAN+rVV10 is typically 20 to 30% too narrow, by our tests."], "values": {"static_permittivity": null, "electronic_permittivity": 2.9, "ionic_permittivity": null, "refractive_index": 1.7, "principal_refractive_indices": [1.679, 1.714, 1.714], "birefringence": 0.035, "reflectance_below_the_gap": 0.068, "electronic_polarisability_Å3_per_formula_unit": 12.4, "static_permittivity_tensor": null, "electronic_permittivity_tensor": [[2.94, 0, 0], [0, 2.94, 0], [0, 0, 2.82]], "born_charges_e": [{"site": "Mg", "mean": 2.13, "tensor": [[2.19, 0, 0], [0, 2.19, 0], [0, 0, 2.02]]}, {"site": "Al", "mean": 1.86, "tensor": [[1.95, 0, 0], [0, 1.95, 0], [0, 0, 1.67]]}, {"site": "H1", "mean": -0.65, "tensor": [[-0.65, 0, 0], [0, -0.65, 0], [0, 0, -0.64]]}, {"site": "H2", "mean": -0.76, "tensor": [[-0.91, 0.19, -0.25], [0.19, -0.69, 0.15], [-0.22, 0.12, -0.68]]}], "infrared_active_frequencies_cm-1": [272, 302, 344, 591, 632, 710, 1853, 1961, 2060], "permittivity_that_each_adds": null, "other_optical_frequencies_cm-1": [-74, 175, 234, 255, 361, 727, 743, 781, 1846, 1919, 2123], "highest_polar_longitudinal_frequency_cm-1": 2104}, "structure": {"cell": {"a": 5.203, "c": 5.719}, "sites": [["Mg", "1a", 0, 0, 0], ["Al", "2d", "1/3", "2/3", 0.3024], ["H", "2d", "1/3", "2/3", 0.582], ["H", "6i", 0.1675, 0.8325, 0.1959]], "relaxed_in": "r²SCAN+rVV10", "starting_structure": "a calculated one from the Materials Project"}, "ground_state": {"method": "r²SCAN+rVV10", "program": "dft", "energy_above_hull_meV_per_atom": 56, "magnetic_order": "none"}, "notes_on_the_results": {"notes": ["The static permittivity is too unsure to count as a result. A vibration at Γ is imaginary, at 74i cm⁻¹, so in r²SCAN+rVV10 the crystal would distort, unless zero-point motion or heat holds it. The ions' response holds only at a minimum. Moving the atoms along the vibration at 74i cm⁻¹ would lower the space group to C2/m, or further, depending on how its components are combined. As calculated, the static permittivity would be 7.72 in the plane of a and b and 5.04 along c, with a mean of 6.82.", "The lowest optical vibration's kinetic energy is 60% H and 40% Al, and the highest one's 99% H.", "By site, the lowest vibration's kinetic energy is 56% H2 and 40% Al.", "The structure's symmetry forbids piezoelectricity."]}, "run_times": {"this_property": ["r²SCAN+rVV10 finite-difference Γ-point phonons with their ground state (11 atoms, 100 k-points): 18 s on 16 vCPUs (AMD EPYC).", "r²SCAN DFPT permittivity and Born charges with their ground state (11 atoms, 100 k-points, further k-points of its own for the field's response): 8 s on 16 vCPUs (AMD EPYC).", "Together these used 6.9 vCPU-minutes."]}}